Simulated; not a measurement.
{"formula": "Na2NpBr6", "space_group": "P4_2/mnm", "property": "magnetic ordering temperature, exchange couplings and magnons", "method": {"name": "r²SCAN+U (U = 1 eV on Np) fit to collinear orders' energies, with a classical Monte Carlo", "program": "The DFT code and UppASD 6.0.2", "known_error": "Our tests had too few crystals with such spins to give its error."}, "notes": ["These values belong to the calculated collinear order, which may well not be the real one, and another order would have others.", "The couplings are from the energies of collinear orders, with the relaxed crystal held. 9 runs were made, in cells of up to 36 atoms. The k-meshes have 8 to 16 points.", "The Curie–Weiss temperature is much rougher than an ordering temperature, and can have the wrong sign where couplings compete.", "With the same couplings, quantum spins S would have mean-field and Curie–Weiss temperatures (S + 1)/S times as large as these classical ones.", "With a U the couplings and magnons may still be too strong. Classical spins order too low, which can hide that in the temperature.", "The remaining notes are on the crystal's structure and ground state.", "The ground state's moments on neptunium are the spins alone, without the orbital moments that spin–orbit coupling brings. The real moments on neptunium, and their order, may be quite different, or they may vanish.", "r²SCAN+U can choose the wrong magnetic order, or give one to a crystal that really has none."], "caution": "Some of these results are doubtful; see the notes after them.", "values": {"neel_temperature_K": null}, "structure": {"cell": {"a": 6.86, "c": 12.879}, "sites": [["Na", "4e", 0, 0, 0.3341], ["Np", "2a", 0, 0, 0], ["Br", "4f", 0.2866, 0.2866, 0], ["Br", "8j", 0.3047, 0.3047, 0.3425]], "relaxed_in": "r²SCAN+U (U = 1 eV on Np)", "starting_structure": "a calculated one from the Open Quantum Materials Database"}, "ground_state": {"method": "r²SCAN+U", "program": "dft", "energy_above_hull_meV_per_atom": 0, "magnetic_order": "antiferromagnetic", "kind_of_order_is_decided_in_this_method": false}, "notes_on_the_results": {"notes": ["The fit is too poor for any of the figures below to be given as a value. Such a misfit comes from couplings of more than two spins, from orbitals that are filled differently in different orders, or from longer couplings than could be fitted.", "They are fitted to E = −Σ J e·e over pairs of unit vectors, so a positive J favours parallel spins. There are 2 couplings, out to 8.1 Å, which take in those of longer bonds. Of the couplings, 1 is too small to tell from none, and taken as none. The fit misses the energies by 0.10 meV per spin, where those energies span 0.42 meV per spin. The spins are Np 3.0 μB, by the orders' net moments. Spin–orbit coupling is left out, and the functional describes the f moments of Np badly, so what follows may be far from the truth.", "The chief couplings in meV, each with the first atom's number of such neighbours and how their spins lie: Np–Np −0.05 (8 at 8.06 Å, opposed).", "All of one atom's couplings add up to: Np +0.37 meV. In such a sum each counts as positive where it favours this order. In the model, parallel spins lie 0.37 meV per spin above this order, with the structure held.", "In the model this order is stable against every small turn, so no spiral, canting or other order lies lower.", "In a classical Monte Carlo (UppASD) it orders at 1.1 K, against 1.4 K in mean field. The Curie–Weiss temperature is −1.4 K for these classical spins.", "Magnons, by UppASD's linear spin-wave theory without anisotropy: their band is 0.25 meV wide, and long waves travel at 0.24 km/s in the fastest direction and 0.13 in the slowest.", "The remaining notes are on the crystal's structure and ground state.", "The magnetic order is undecided, since the lowest states are too close to rank with confidence."]}, "run_times": {"this_property": ["r²SCAN+U single point, 3 runs (spin-polarised): from 71 s (18 atoms, 16 k-points) to 2.8 min (36 atoms, 8 k-points) on 4 vCPUs (Intel Xeon), summing to 5.2 min.", "r²SCAN+U single point, 6 runs (36 atoms, spin-polarised): from 35 s (8 k-points) to 81 s (16 k-points) on 16 vCPUs, summing to 5.7 min.", "UppASD, classical Heisenberg Monte Carlo temperature scan with the model's ground state and spin waves (2 spins and 8 couplings per cell, supercells of some thousands of spins): 24 s on 16 vCPUs (AMD EPYC).", "Together these used 2.0 vCPU-hours."]}}